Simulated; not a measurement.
{"formula": "GeS0.625Se0.375", "space_group": "Pnma", "property": "random alloy", "of": {"alloy": "GeS1-xSex", "x": 0.375}, "method": {"name": "r²SCAN+rVV10 on a special quasirandom cell of 96 atoms, at 0 K and without the entropy of mixing; the gap is HSE06's without spin–orbit coupling, self-consistent on one k-point, plus what a dense mesh adds in the end members, and with degenerate band edges averaged", "program": "The DFT code, and icet 4.0 for the arrangement", "known_error": "In our tests on 150 semiconductors to which it gave 1 to 4 eV, HSE06 missed the measured gap by 0.3 eV on average, and was up to about 1 eV too narrow in ionic ones; in 15 alloys, mostly of tetrahedral semiconductors, its bowing was 0.2 eV off on average."}, "notes": ["A point with no name holds a band edge of an end member, and in the alloy may lie on a valley's slope.", "The distances are means over each shared site's 3 nearest atoms.", "Coordinates of k are in the reciprocal axes of the conventional cell."], "caution": "Some of these results are doubtful; see the notes after them.", "values": {"band_gap_eV": 1.56, "band_gap_with_spin_orbit_eV": 1.55, "gap_type": null, "valence_top_at": "Γ", "conduction_bottom_at": "Γ", "gaps_to_the_conduction_edge_at_other_points_eV": {"near k = (0, 0.36, 0)": 1.58, "near k = (0, 0.48, 0.09)": 1.63, "near k = (0, 0.38, 0.22)": 1.66}, "bowing_at_this_x_eV": 0.03, "end_members_gaps_in_this_structure_eV": {"GeS": 1.69, "GeSe": 1.36}, "mixing_energy_meV_per_atom": 4.5, "interaction_parameter_eV_per_shared_site": 0.039, "formation_energy_eV_per_atom": -0.25, "density_g_per_cm3": 4.59, "volume_Å3_per_atom": 22.14, "volume_above_vegards_law_percent": 0.6, "mean_nearest_neighbour_distances_Å": {"Ge–S": 2.43, "Ge–Se": 2.55}}, "structure": {"cell": {"a": 10.748, "b": 3.671, "c": 4.489}, "sites": [["Ge", "4c", 0.1249, 0.25, 0.1247], [{"S": 0.625, "Se": 0.375}, "4c", 0.3489, 0.25, 0.9883]], "relaxed_in": "r²SCAN+rVV10", "starting_structure": "one between the relaxed GeS and GeSe, both begun in the structure of GeS, which is a measured one from the Crystallography Open Database"}, "ground_state": {"method": "r²SCAN+rVV10", "program": "dft", "energy_above_hull_meV_per_atom": 28}, "notes_on_the_results": {"notes": ["The direct and indirect gaps are too close to tell which is the smaller.", "Among measured and predicted phases the hull is of GeS2 (I-42d), GeSe (R-3m) and Ge, and lies 23 meV per atom below the end members in this structure, from which the mixing energy is taken.", "The structure is the supercell's average, in GeS's symmetry, and the atoms lie up to 0.11 Å from its sites. A learned potential took the relaxation's first steps, and DFT finished it.", "The formation energy is relative to diamond Ge, orthorhombic S₈ and trigonal Se.", "The GeSe on the hull lies 29 meV per atom below a measured form, which is in space group Pnma (COD 1528768)."]}, "run_times": {"this_property": ["r²SCAN+rVV10 single point, 4 runs (8 atoms): from 9 s (60 k-points, spin-polarised) to 17 s (50 k-points, spin-polarised) on 4 vCPUs, summing to 53 s.", "r²SCAN+rVV10 relaxation, 3 runs (8 atoms): from 16 s (60 k-points, 9 steps) to 27 s (50 k-points, 9 steps) on 4 vCPUs, summing to 67 s.", "r²SCAN+rVV10 relaxation, 2 runs: 16 s (8 atoms, 210 k-points, 9 steps) and 3.5 min (96 atoms, 2×2×2 k-mesh, 8 steps) on 16 vCPUs (AMD EPYC).", "r²SCAN+rVV10 single point with band energies, 6 runs (8 atoms): from 5 s (60 k-points, bands at 14 k-points) to 12 s (60 k-points, bands at 84 k-points) on 4 vCPUs, summing to 49 s.", "r²SCAN+rVV10 single point with band energies (96 atoms, 1 k-point, bands at 7 k-points): 79 s on 16 vCPUs (AMD EPYC).", "The learned potential PET-MAD, first guess at the structure, which DFT may not use (8 atoms): 9 s on 4 vCPUs (AMD EPYC).", "The learned potential PET-MAD, relaxations of the shaken end members, with the choice of their supercell (96 atoms): 68 s on 4 vCPUs (AMD EPYC).", "HSE06 single point with band energies, 4 runs (8 atoms, bands at 5 k-points): from 21 s (96 k-points) to 38 s (108 k-points) on 16 vCPUs (AMD EPYC), summing to 1.9 min.", "icet and the learned potential PET-MAD, search for a special quasirandom structure, and its relaxation to start DFT from (96 atoms): 40 s on 4 vCPUs (Intel Xeon).", "r²SCAN+rVV10+SOC single point with band energies, 2 runs (8 atoms, 12 k-points, bands at 5 k-points): 12 to 15 s each on 4 vCPUs (AMD EPYC).", "HSE06 single point with unfolded bands (96 atoms, 1 k-point, bands at 5 k-points): 47 min on 32 vCPUs (AMD EPYC).", "Together these used 27 vCPU-hours.", "Its runs, timed or not, include those on its pure end members."]}}